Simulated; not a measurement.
{"formula": "AuInSe2", "space_group": "P4_2/m", "property": "band gap", "method": {"name": "HSE06, without phonons or spin–orbit coupling, but for the values that name the coupling", "program": "dft", "known_error": "In our tests on 150 semiconductors to which it gave 1 to 4 eV, HSE06 missed the measured gap by 0.3 eV on average, and was up to about 1 eV too narrow in ionic ones."}, "notes": ["HSE06's band edges were sought on its k-mesh, at points where the ground state's bands lie at or near their edges, and where its own levels pointed to a narrower gap. So a place that symmetry doesn't fix is usually taken from those bands, and is only rough.", "The change that spin–orbit coupling makes to the gap is from HSE06 made self-consistent with it.", "In our tests on 16 gaps under 4 eV, HSE06 with the coupling was 0.2 eV narrower than measured on average, and it can be 1 eV narrower in an ionic crystal.", "Coordinates of k are in the reciprocal axes of the conventional cell."], "caution": "The crystal's structure or ground state is in some doubt; see the notes after the results.", "values": {"band_gap_eV": 2.99, "gap_type": "indirect", "valence_top_at": "R", "conduction_bottom_at": "Γ", "least_direct_gap_eV": 3.37, "least_direct_gap_at": "near k = (0.5, 0.5, 0.46)", "band_gap_with_spin_orbit_eV": 2.92, "least_direct_gap_with_spin_orbit_eV": 3.31}, "structure": {"cell": {"a": 5.904, "c": 6.926}, "sites": [["Au", "2c", 0, 0.5, 0], ["In", "2e", 0, 0, 0.25], ["Se", "4j", 0.2753, 0.1963, 0]], "relaxed_in": "r²SCAN+rVV10", "starting_structure": "a calculated one from the Open Quantum Materials Database"}, "ground_state": {"method": "r²SCAN+rVV10", "program": "dft", "energy_above_hull_meV_per_atom": 64, "band_gap_eV": 2.38, "band_gap_with_spin_orbit_eV": 2.28, "magnetic_order": "none"}, "notes_on_the_results": {"notes": ["The remaining notes are on the crystal's structure and ground state.", "Another structure of this formula, one from OQMD in space group I-42m, lies 49 meV per atom below the crystal."]}, "run_times": {"this_property": ["HSE06 single point with band energies, 2 runs (8 atoms): 10 s (3×3×3 k-mesh, bands at 2 k-points) and 14 s (54 k-points, bands at 7 k-points) on 16 vCPUs (AMD EPYC).", "HSE06+SOC single point with band energies (8 atoms, 3×3×3 k-mesh, bands at 2 k-points): 54 s on 16 vCPUs (AMD EPYC).", "Together these used 21 vCPU-minutes."]}}